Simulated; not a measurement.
{"formula": "CaAg", "space_group": "Cmcm", "property": "Bader charges", "method": {"name": "r²SCAN, with Bader's analysis of the density", "program": "our DFT code", "known_error": "In our tests on over 100 crystals, our DFT code's and VASP's mean charges of an element differed by 0.01 e in the median, and by about 0.3 e at most, in perchlorates, where our DFT code's match a calculation with all the electrons."}, "notes": ["A Bader charge is not an oxidation state: in a salt it's usually smaller, and in an alloy it also counts how the atoms share the space.", "Our own script averages the atoms' charges, and gives any maximum of the density on a bond between two like atoms of a non-metal or metalloid to those atoms.", "Electrons between the atoms, as in an electride, count as an atom's unless the density has a maximum there."], "structure": {"cell": {"a": 4.102, "b": 11.287, "c": 4.63}, "sites": [["Ca", "4c", 0, 0.1416, 0.25], ["Ag", "4c", 0, 0.4267, 0.25]], "relaxed_in": "r²SCAN", "starting_structure": "a measured one from the Crystallography Open Database"}, "values": {"mean_charges_e": {"Ca": 1.35, "Ag": -1.35}, "mean_basin_volumes_Å3": {"Ca": 16.3, "Ag": 37.3}}, "ground_state": {"method": "r²SCAN", "program": "our DFT code", "energy_above_hull_meV_per_atom": 0, "magnetic_order": "none"}, "run_times": {"this_property": ["Our DFT code, r²SCAN single point with Bader charges (4 atoms, 1,944 k-points): 17 s on 4 vCPUs (AMD EPYC)."]}}